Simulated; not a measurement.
{"formula": "Ba3P3O10Br", "space_group": "P2_12_12_1", "property": "refractive index and optical absorption", "method": {"name": "r²SCAN by independent particles, moved to HSE06's gap, without excitons, local fields, phonons or spin–orbit coupling", "program": "dft", "known_error": "In our tests on 54 crystals with direct gaps over 1.2 eV, it missed the refractive index measured below the gap by 3% on average, while Abbe numbers were about a quarter too high, and absorption near the edge was often only half the measured."}, "notes": ["The onsets share the error of HSE06's gap. In our tests on 19 crystals other than halides to which it gave over 6 eV, HSE06 missed the measured gap, mostly an edge of absorption, by 0.65 eV on average, and was usually too narrow.", "The remaining notes are on the crystal's structure and ground state.", "The gap in r²SCAN is typically 20 to 30% too narrow, by our tests."], "caution": "Some of these results are doubtful; see the notes after them.", "values": {"refractive_index_at_long_wavelengths": 1.68, "electronic_permittivity": 2.83, "refractive_index_at_589_nm": 1.7, "refractive_index_at_589_nm_by_polarisation": {"along a": 1.69, "along b": 1.71, "along c": 1.69}, "birefringence_at_long_wavelengths": 0.021, "birefringence_at_589_nm": 0.022, "abbe_number": 60, "onset_of_direct_absorption_at_1_per_μm_eV": 6.92, "onset_above_band_gap_eV": 0.18, "onset_of_direct_absorption_at_10_per_μm_eV": 7.55, "direct_absorption_at_589_nm_per_μm": 0, "efficiency_of_an_ideal_solar_cell_0.5_μm_thick_by_direct_absorption_percent": 0.0}, "structure": {"cell": {"a": 7.25, "b": 11.336, "c": 13.963}, "sites": [["Ba", "4a", 0.1211, 0.0053, 0.181], ["Ba", "4a", 0.1174, 0.739, 0.9109], ["Ba", "4a", 0.1415, 0.2573, 0.8858], ["P", "4a", 0.0825, 0.5074, 0.7477], ["P", "4a", 0.1137, 0.9743, 0.4769], ["P", "4a", 0.1814, 0.5153, 0.5371], ["O", "4a", 0.0243, 0.8931, 0.7648], ["O", "4a", 0.0433, 0.1126, 0.7334], ["O", "4a", 0.0745, 0.6113, 0.4879], ["O", "4a", 0.1106, 0.4652, 0.0093], ["O", "4a", 0.1254, 0.3909, 0.5154], ["O", "4a", 0.1585, 0.9512, 0.3734], ["O", "4a", 0.1747, 0.8744, 0.5429], ["O", "4a", 0.1675, 0.0952, 0.5148], ["O", "4a", 0.1854, 0.5415, 0.6478], ["O", "4a", 0.2377, 0.4989, 0.8196], ["Br", "4a", 0.0354, 0.7275, 0.1943]], "relaxed_in": "r²SCAN", "starting_structure": "a measured one from the Crystallography Open Database"}, "ground_state": {"method": "r²SCAN", "program": "dft", "energy_above_hull_meV_per_atom": 0, "magnetic_order": "none"}, "notes_on_the_results": {"notes": ["Every transition is moved up by 0.81 eV, which makes the least direct gap 6.75 eV, as in HSE06. That is also its band gap.", "The transition across r²SCAN's least direct gap, at Γ, is weak: its Kane energy 2|p|²/m is 0.52 eV, as a mean over polarisations (0.00 along a, 0.00 along b and 1.5 along c). That is summed over the 2 transitions within about 0.03 eV of the lowest. The first transition at that point whose mean Kane energy is 1 eV or more lies 0.83 eV higher.", "Some polarisation reaches 1 per μm at 6.86 eV, and at 7.01 eV all of them do, a spread of 0.15 eV. By axis, it is first reached at 7.01 eV along a, 6.91 eV along b and 6.86 eV along c.", "Up to 14 eV, the mean ε₂, smoothed by 0.1 eV, has a peak of 3.4 at 9.8 eV.", "Spin–orbit coupling, which is left out, narrows the band gap by 0.06 eV, and may move the onsets by as much."]}, "run_times": {"this_property": ["HSE06 single point with band energies (68 atoms, 4 k-points, bands at 6 k-points): 64 s on 32 vCPUs (AMD EPYC).", "r²SCAN single point with independent-particle optics (68 atoms, 16 k-points, 531 bands, k·p interpolation between the k-points): 1.9 min on 16 vCPUs (AMD EPYC).", "r²SCAN single point with independent-particle optics (68 atoms, 16 k-points, 1 k-point for the optics, 213 empty bands): 1.7 min on 16 vCPUs (AMD EPYC).", "Together these used 92 vCPU-minutes."]}}